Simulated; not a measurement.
{"material": "amorphous Al₀.₈Ca₀.₂O₁.₀₂N₀.₂₅ on monolayer MoS₂", "family": "amorphous insulators on monolayer channels", "design": {"channel": "MoS2", "host": "Al", "guest": "Ca", "share": 0.2, "nitrogen": 0.2}, "what": "one cell of amorphous Al₀.₈Ca₀.₂O₁.₀₂N₀.₂₅", "formula": "Al44Ca11N14O56", "method": "Quenched from the melt with the learned potential PET-MAD, which also gave the vibrations, and relaxed with its cell in r²SCAN (our DFT code). The gap with vibrations is from one snapshot, so its difference from the gap at rest is noisy. A gap is at Γ. It passes over one filled level for every 20 anions, and up to as many empty ones that are spread over fewer than ten atoms. Our DFT code is version 0.2.0, and VASP is version 6.6.1, in our patched build r10. PET-MAD gives forces in two ways, as the gradient of its energy and by a quicker direct prediction, which needn't agree with it. This cell was quenched with the gradient, and the glasses in the method's own check against measurements with the direct forces. The optical permittivity is from r²SCAN in VASP.", "check_against_measurements": {"summary": "This method failed its check, against 20 barriers for holes by photoemission on MoS₂ and WS₂ of one or more layers. A change of insulator was 1.31 eV off (root mean square), where 0.5 was allowed and predicting no change gives 1.28. The values were 1.0 eV off, and the worst, one each of TiO₂ and ZnO, 2.5 eV. Three changes of channel on silica were 0.95 eV off, against 0.57. Six conduction edges by internal photoemission were from 0.4 eV too low to 1.4 eV too high. These figures are from before hydrogen was tethered to the anions in the melt. The channel's gap, which the barrier for electrons subtracts, is unchecked, as are the density, the permittivity and the bonds.", "properties": {}}, "caveats": ["By our own rule, a cell is partly crystallised if its cations' strongest Bragg peak is over half a perfect crystal's. Glassy ones have 0.15 to 0.4 of it, and some lie between.", "The hybrid's gaps of these glasses can miss those of real films by about 2 eV either way. Silica's is 9.9 eV against a measured 8.9 (Afanas'ev and Stesmans, 2000)."], "quench_ps": 13.8, "partly_crystallised": false, "density_g_cm3": 2.874, "optical_permittivity_zz": 3.021, "gap_ev": {"r2scan": 3.35, "hse06": 4.234, "dielectric_dependent_pbe0": 5.662, "dielectric_dependent_pbe0_with_vibrations": 5.744}, "cations": {"Al": {"anions_around": 4.114, "median_bond_angstrom": 1.805}, "Ca": {"anions_around": 5.636, "median_bond_angstrom": 2.415}}, "largest_force_left_ev_angstrom": 0.049, "structure_from_learned_potential": {"lattice_angstrom": [[11.587, 0.0, 0.0], [0.0, 11.587, 0.0], [0.0, 0.0, 11.587]], "sites_fractional": [["O", 0.9151, 0.1356, 0.0115], ["Ca", 0.8238, 0.5577, 0.3508], ["O", 0.8083, 0.7145, 0.2164], ["N", 0.479, 0.1826, 0.8743], ["Al", 0.1927, 0.4196, 0.9216], ["O", 0.1625, 0.4253, 0.1707], ["Al", 0.2752, 0.4373, 0.6242], ["O", 0.6409, 0.9215, 0.4787], ["Al", 0.4723, 0.3062, 0.2126], ["O", 0.1967, 0.9545, 0.2396], ["O", 0.5232, 0.4416, 0.9448], ["O", 0.0711, 0.2004, 0.1848], ["Al", 0.7185, 0.9545, 0.7235], ["N", 0.2003, 0.8223, 0.9946], ["Al", 0.2021, 0.8196, 0.1562], ["O", 0.2228, 0.6875, 0.7661], ["Al", 0.6025, 0.7363, 0.9043], ["Al", 0.1445, 0.7029, 0.8993], ["Al", 0.0556, 0.1943, 0.0288], ["Al", 0.4964, 0.3913, 0.5699], ["Al", 0.3486, 0.17, 0.552], ["Ca", 0.7065, 0.2999, 0.3157], ["Al", 0.6158, 0.0665, 0.5072], ["Al", 0.8926, 0.6386, 0.5831], ["O", 0.3067, 0.3755, 0.0065], ["Al", 0.435, 0.644, 0.5192], ["Al", 0.9879, 0.2729, 0.2933], ["O", 0.9723, 0.1766, 0.4152], ["Al", 0.4874, 0.9132, 0.1865], ["O", 0.3972, 0.5689, 0.1127], ["O", 0.7283, 0.8005, 0.9664], ["Al", 0.4974, 0.4885, 0.3304], ["O", 0.986, 0.4878, 0.7711], ["N", 0.8126, 0.2824, 0.8223], ["Ca", 0.6766, 0.4356, 0.8255], ["O", 0.9914, 0.7101, 0.8946], ["Al", 0.9063, 0.6045, 0.8336], ["Al", 0.4351, 0.3187, 0.9577], ["O", 0.018, 0.0716, 0.6148], ["O", 0.32, 0.9733, 0.88], ["O", 0.5936, 0.6166, 0.8022], ["O", 0.1977, 0.9214, 0.6358], ["Al", 0.1982, 0.0964, 0.1914], ["Al", 0.8002, 0.155, 0.9074], ["N", 0.4548, 0.6379, 0.3588], ["O", 0.3727, 0.4, 0.2975], ["O", 0.1106, 0.345, 0.3731], ["O", 0.8593, 0.5017, 0.9414], ["O", 0.4818, 0.242, 0.0784], ["O", 0.6111, 0.6478, 0.0477], ["N", 0.8795, 0.9267, 0.3784], ["Al", 0.1031, 0.6988, 0.3129], ["Al", 0.8982, 0.8458, 0.2401], ["O", 0.5708, 0.3208, 0.68], ["O", 0.5523, 0.1957, 0.2808], ["N", 0.924, 0.4954, 0.5199], ["O", 0.2195, 0.123, 0.4968], ["Ca", 0.9006, 0.8858, 0.9304], ["N", 0.0567, 0.2944, 0.6362], ["Ca", 0.3956, 0.5733, 0.8279], ["N", 0.0675, 0.314, 0.9215], ["Al", 0.5431, 0.1205, 0.0125], ["Al", 0.0606, 0.4834, 0.4288], ["Ca", 0.3498, 0.8385, 0.7244], ["O", 0.8041, 0.6353, 0.7151], ["Al", 0.1405, 0.2815, 0.7675], ["Ca", 0.6101, 0.7622, 0.3758], ["N", 0.3072, 0.1899, 0.2563], ["Al", 0.1706, 0.6836, 0.5947], ["O", 0.6203, 0.8464, 0.2008], ["O", 0.1689, 0.0871, 0.0336], ["O", 0.4508, 0.771, 0.8974], ["O", 0.414, 0.5182, 0.6143], ["N", 0.1607, 0.5211, 0.5547], ["O", 0.0179, 0.7088, 0.6305], ["O", 0.5741, 0.4237, 0.4477], ["Ca", 0.8553, 0.1876, 0.6445], ["O", 0.6348, 0.077, 0.6655], ["Al", 0.1739, 0.9657, 0.9406], ["Al", 0.0822, 0.1837, 0.5257], ["Al", 0.3747, 0.86, 0.9947], ["Al", 0.9271, 0.3785, 0.8696], ["O", 0.0155, 0.5775, 0.3183], ["N", 0.2199, 0.6638, 0.2169], ["O", 0.829, 0.1512, 0.2459], ["Al", 0.5404, 0.5187, 0.0808], ["Al", 0.8549, 0.0813, 0.3783], ["O", 0.8911, 0.3842, 0.2581], ["Al", 0.7035, 0.757, 0.1111], ["O", 0.8267, 0.9151, 0.6265], ["N", 0.3765, 0.815, 0.1471], ["Al", 0.3771, 0.6794, 0.2245], ["O", 0.3235, 0.7346, 0.5625], ["O", 0.8559, 0.9335, 0.1223], ["O", 0.4817, 0.9884, 0.0508], ["Al", 0.8167, 0.0772, 0.1179], ["Al", 0.5385, 0.1808, 0.7266], ["O", 0.7946, 0.0272, 0.8295], ["Al", 0.7842, 0.8718, 0.4899], ["O", 0.1354, 0.7626, 0.4455], ["N", 0.581, 0.4334, 0.2065], ["Al", 0.6577, 0.6943, 0.6873], ["O", 0.3569, 0.3205, 0.557], ["O", 0.7985, 0.7169, 0.4863], ["Ca", 0.2714, 0.9081, 0.4308], ["O", 0.1738, 0.5642, 0.9772], ["Al", 0.2346, 0.3339, 0.2735], ["Ca", 0.0145, 0.8847, 0.5445], ["Ca", 0.9836, 0.5094, 0.1288], ["O", 0.4422, 0.9694, 0.3185], ["Al", 0.4326, 0.1177, 0.3257], ["O", 0.7425, 0.1425, 0.4668], ["O", 0.4048, 0.1108, 0.6802], ["Al", 0.3469, 0.1096, 0.8203], ["Al", 0.0283, 0.4491, 0.6316], ["O", 0.639, 0.8302, 0.7573], ["O", 0.0614, 0.9716, 0.8429], ["O", 0.4743, 0.125, 0.4773], ["Al", 0.1204, 0.0232, 0.7142], ["O", 0.2028, 0.1421, 0.7783], ["N", 0.2509, 0.3995, 0.7757], ["O", 0.0387, 0.7949, 0.2127], ["O", 0.5721, 0.6885, 0.5655], ["O", 0.6971, 0.1228, 0.0249], ["Al", 0.2469, 0.5387, 0.1173]]}, "structure_after_r2scan": {"lattice_angstrom": [[11.456, 0.239, -0.092], [0.239, 11.634, -0.003], [-0.092, -0.003, 11.799]], "sites_fractional": [["O", 0.9157, 0.1414, 0.0129], ["Ca", 0.8193, 0.5659, 0.3386], ["O", 0.822, 0.7163, 0.2078], ["N", 0.4762, 0.1826, 0.8789], ["Al", 0.1858, 0.4294, 0.911], ["O", 0.1746, 0.4186, 0.1692], ["Al", 0.2753, 0.4374, 0.6247], ["O", 0.6419, 0.9315, 0.4809], ["Al", 0.4883, 0.3076, 0.2142], ["O", 0.1907, 0.9566, 0.2367], ["O", 0.5363, 0.4362, 0.9529], ["O", 0.0687, 0.2021, 0.1794], ["Al", 0.7241, 0.9538, 0.7241], ["N", 0.1935, 0.8274, 0.9979], ["Al", 0.1978, 0.8203, 0.1554], ["O", 0.2419, 0.6795, 0.8032], ["Al", 0.6074, 0.7363, 0.9092], ["Al", 0.1418, 0.7032, 0.9106], ["Al", 0.0561, 0.1993, 0.0259], ["Al", 0.496, 0.3844, 0.5719], ["Al", 0.3504, 0.1674, 0.555], ["Ca", 0.7138, 0.3023, 0.3298], ["Al", 0.622, 0.075, 0.5125], ["Al", 0.8854, 0.6393, 0.5724], ["O", 0.3134, 0.4073, 0.9922], ["Al", 0.4298, 0.6375, 0.5234], ["Al", 0.9888, 0.2689, 0.2913], ["O", 0.979, 0.1726, 0.4114], ["Al", 0.4845, 0.9107, 0.1868], ["O", 0.4065, 0.5675, 0.1148], ["O", 0.7261, 0.8039, 0.9756], ["Al", 0.4989, 0.4853, 0.3354], ["O", 0.984, 0.4869, 0.7616], ["N", 0.8149, 0.2821, 0.8224], ["Ca", 0.678, 0.4369, 0.8253], ["O", 0.9883, 0.714, 0.8823], ["Al", 0.9057, 0.607, 0.8239], ["Al", 0.4379, 0.3235, 0.9589], ["O", 0.0131, 0.0721, 0.6154], ["O", 0.3201, 0.9696, 0.8829], ["O", 0.5993, 0.6209, 0.8053], ["O", 0.1926, 0.9195, 0.6416], ["Al", 0.1974, 0.0972, 0.1891], ["Al", 0.8004, 0.1562, 0.9071], ["N", 0.449, 0.634, 0.364], ["O", 0.381, 0.392, 0.2969], ["O", 0.1115, 0.3412, 0.3672], ["O", 0.8567, 0.5062, 0.9274], ["O", 0.4748, 0.2467, 0.0818], ["O", 0.6221, 0.6406, 0.0494], ["N", 0.8815, 0.9261, 0.3785], ["Al", 0.103, 0.6945, 0.3005], ["Al", 0.8981, 0.8505, 0.2383], ["O", 0.5707, 0.3178, 0.6852], ["O", 0.5598, 0.1906, 0.2825], ["N", 0.9184, 0.4953, 0.5112], ["O", 0.2206, 0.1178, 0.5033], ["Ca", 0.8997, 0.8859, 0.9397], ["N", 0.051, 0.2919, 0.6352], ["Ca", 0.402, 0.5722, 0.8421], ["N", 0.07, 0.3168, 0.9186], ["Al", 0.5412, 0.1217, 0.0187], ["Al", 0.0541, 0.4762, 0.4208], ["Ca", 0.3374, 0.8218, 0.7275], ["O", 0.804, 0.6416, 0.7045], ["Al", 0.1396, 0.2813, 0.7649], ["Ca", 0.5809, 0.7828, 0.3894], ["N", 0.3047, 0.181, 0.2628], ["Al", 0.1608, 0.6732, 0.5533], ["O", 0.6163, 0.8333, 0.2087], ["O", 0.1728, 0.091, 0.0326], ["O", 0.4548, 0.7695, 0.9059], ["O", 0.415, 0.5129, 0.6151], ["N", 0.1576, 0.5122, 0.5432], ["O", 0.0177, 0.7038, 0.6096], ["O", 0.5733, 0.4161, 0.4527], ["Ca", 0.8514, 0.1897, 0.6491], ["O", 0.6417, 0.082, 0.6669], ["Al", 0.1719, 0.9705, 0.9408], ["Al", 0.0798, 0.1797, 0.5288], ["Al", 0.3674, 0.8525, 0.997], ["Al", 0.9271, 0.3807, 0.8628], ["O", 0.0166, 0.5771, 0.3142], ["N", 0.2198, 0.658, 0.2066], ["O", 0.8333, 0.1562, 0.2489], ["Al", 0.5525, 0.5154, 0.0861], ["Al", 0.8593, 0.0815, 0.3786], ["O", 0.8932, 0.387, 0.2605], ["Al", 0.7039, 0.7527, 0.1149], ["O", 0.8274, 0.9097, 0.6234], ["N", 0.373, 0.8142, 0.1493], ["Al", 0.3761, 0.6759, 0.2234], ["O", 0.3082, 0.7193, 0.5667], ["O", 0.8557, 0.9435, 0.1257], ["O", 0.4829, 0.9938, 0.0615], ["Al", 0.8193, 0.0882, 0.1192], ["Al", 0.5395, 0.1808, 0.7337], ["O", 0.7957, 0.0267, 0.8319], ["Al", 0.7844, 0.8719, 0.4856], ["O", 0.1349, 0.7644, 0.4285], ["N", 0.5908, 0.4325, 0.215], ["Al", 0.6532, 0.7007, 0.6907], ["O", 0.3564, 0.3173, 0.5596], ["O", 0.788, 0.7184, 0.4764], ["Ca", 0.2604, 0.9241, 0.4183], ["O", 0.152, 0.5628, 0.9864], ["Al", 0.2406, 0.3288, 0.276], ["Ca", 0.0151, 0.886, 0.5487], ["Ca", 0.9931, 0.5069, 0.1283], ["O", 0.4445, 0.9646, 0.3218], ["Al", 0.4386, 0.1158, 0.3266], ["O", 0.7483, 0.1456, 0.4695], ["O", 0.4088, 0.1106, 0.6837], ["Al", 0.3488, 0.1032, 0.8207], ["Al", 0.0243, 0.4466, 0.6232], ["O", 0.6433, 0.8347, 0.7615], ["O", 0.0569, 0.9795, 0.8451], ["O", 0.4769, 0.1278, 0.4774], ["Al", 0.1162, 0.0243, 0.718], ["O", 0.2023, 0.14, 0.7777], ["N", 0.2444, 0.3985, 0.7703], ["O", 0.0398, 0.7979, 0.2065], ["O", 0.5577, 0.6989, 0.575], ["O", 0.6971, 0.1301, 0.0245], ["Al", 0.2555, 0.528, 0.1093]]}, "run_times": ["r²SCAN and HSE06 on the channel in our DFT code, 2 runs (3 to 12 atoms): 8 to 30 s each on 16 vCPUs (AMD EPYC, Intel Xeon).", "melt and quench of the film with PET-MAD, 16 runs (148 atoms): 2,238 to 3,817 s each on 4 vCPUs (AMD EPYC).", "relaxation of the sheet on the film with PET-MAD and D3, 16 runs (184 atoms): 375 to 925 s each on 4 vCPUs (AMD EPYC).", "r²SCAN+rVV10 relaxation of the stack in our DFT code, 16 runs (184 atoms): 57 to 142 s each on 16 vCPUs (AMD EPYC, Intel Xeon).", "melt, quench and vibrations of the glass with PET-MAD, on its energy's gradient, 6 runs (125 atoms): 2,591 to 2,903 s each on 4 vCPUs (Intel Xeon).", "r²SCAN relaxation of the glass in our DFT code, 6 runs (125 atoms): 90 to 636 s each on 16 vCPUs (AMD EPYC, Intel Xeon).", "levels of the glass in our DFT code, once with HSE06 and twice with dielectric-dependent PBE0, 6 runs (125 atoms): 175 to 509 s each on 16 vCPUs (AMD EPYC, Intel Xeon)."]}